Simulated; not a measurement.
{"material": "amorphous SiO₂/largely crystalline HfO₂ with an oxide layer of 50% In and 50% Nb, at 10.9×10¹⁴ cations/cm²", "family": "thinner and thicker dipole layers between amorphous silica and largely crystalline hafnia", "design": {"dopant": "Nb", "codopant": "In", "share": 50, "cations": 12}, "added_cations_1e14_per_cm2": {"In": 5.44, "Nb": 5.44}, "method": "Learned potentials made this structure. NEP89 quenched the two films, and PET-MAD relaxed them, and then, with every mass set to 25 u, melted the middle of the stack at 5000 K, held it at 3200 K for 4.5 ps, cooled it to 1400 K in 9 ps and then to 100 K, and relaxed it. r²SCAN at 500 eV (PAW, Γ point, dipole correction) then relaxed it for up to 12 steps, towards 0.12 eV/Å. Atoms tagged 0 stayed where the potentials put them, and those tagged 2 moved as one body. The undoped stacks' and crystalline oxides' values were calculated beforehand in the DFT code, with the same PAW files. A threshold shift is the vacuum step of a blank, which is the same stack with a layer of HfO₂, less this stack's. The blank's layer has as many cations as this one. What HSE06 adds to the blank is taken from a blank with eight. No cell was tested for whether bonds still join the silica to the hafnia.", "check_against_measurements": "At this dose the method failed its check. With La, Al and Y, mean shifts from the blank were 0.37 V off, where predicting no shift gives 0.29, though the three came out in the measured order. From the stack with no layer, which wasn't the check's zero, they were 0.20 V off. The measured values were interpolated or scaled from other doses, and the other elements and quantities are unchecked at this one. No measured shift was compared for In. No measured shift was compared for Nb.", "limits": "There is no silicon channel, gate metal or fixed charge, and the layer was put at the interface by hand. The potentials have no explicit long-range electrostatics. PET-MAD's energies favour large dipoles more than r²SCAN's do, so it probably exaggerates differences between layers. The slab's free faces can set its gap. The melt's height is fixed by an assumed volume for each oxide, which the added thickness mostly repeats.", "note": "This is one small glass. Its step scatters from glass to glass by 0.6 to 1.2 V, depending on the layer, so only the mean of many is a prediction. A state's shares are as the DFT code divides it among the atoms, and another division would give other shares.", "zero_of_the_shifts": "The blank only adds HfO₂ to HfO₂, which should shift nothing, yet its vacuum step lies 0.41 ± 0.05 V from that of the stack with no layer, for an unknown cause. So the zero of these shifts is unsure by about that much, and those from the blank were mostly more negative than the measured ones. This layer's mean shift is negative from the blank and positive from the stack with no layer, so the calculation doesn't show which way it moves a threshold.", "threshold_shift_of_all_cells_V": {"mean": -0.185, "standard_error": 0.071, "cells": 127, "mean_from_the_stack_with_no_layer": 0.226}, "r2SCAN": {"vacuum_step_hafnia_less_silica_eV": -1.786, "slab_gap_eV": 3.397, "highest_filled_state_shares": {"Si": 0.03, "O": 0.95, "Hf": 0.0, "In": 0.0, "Nb": 0.01}, "lowest_empty_state_shares": {"Si": 0.01, "O": 0.54, "Hf": 0.05, "In": 0.31, "Nb": 0.09}, "threshold_shift_V": -0.127, "largest_force_left_eV_per_angstrom": 0.086, "dopants": {"In": {"effective_coordination_number": 5.1, "oxygen_bond_angstrom": 2.147, "share_of_its_oxygens_on_Si": 0.19, "share_of_its_oxygens_on_Hf": 0.57}, "Nb": {"effective_coordination_number": 4.48, "oxygen_bond_angstrom": 1.905, "share_of_its_oxygens_on_Si": 0.31, "share_of_its_oxygens_on_Hf": 0.38}}, "Si_O_Si_bridges": 42, "oxygens_on_one_Si": 12, "O_O_bonds": 0}, "structure_from_the_learned_potentials": {"cell_angstrom": [10.5, 10.5, 31.0], "elements": "Si O Si O O O O O O Si O O O O Si Si O Si O Si O O O O Si O Si Si O O Si O O Si Si Si O O O Si O Si O O O Si Si Si Si O O O O O O O O O O O Si Si O O Si O O Si O O O O O O O Hf Hf O O Hf O O O Hf O O Hf O Hf O O Hf O Hf O O Hf Hf O O Hf O O Hf O O O O Hf Hf Hf O O O O O Hf O Hf O O O O O O O O Hf Hf O O O Hf Hf Hf O O O O O O Hf Hf O In O O Nb O O O O O O O O O O In O Nb O In O O O In Nb O Nb O O In O Nb O O Nb O In", "tags": "000101000011010100011110011110011111011001010010000110010001110111100011112121111121212121212111112212112121222211122122222112111221221212221222111111111111111111111111111111111111", "positions_angstrom": [[9.522, 5.212, 6.503], [1.116, 10.161, 7.714], [8.882, 2.516, 6.496], [2.878, 2.084, 11.698], [2.77, 6.05, 5.671], [4.742, 1.034, 18.322], [8.828, 3.955, 5.72], [6.67, 3.954, 9.069], [2.35, 8.626, 5.789], [1.227, 9.735, 6.124], [2.137, 4.266, 12.932], [6.389, 4.285, 12.581], [7.623, 1.512, 6.229], [1.92, 10.142, 11.769], [9.323, 7.994, 6.443], [3.346, 4.455, 9.252], [2.025, 3.406, 5.408], [4.542, 7.228, 8.954], [2.175, 1.933, 7.459], [3.056, 0.572, 11.147], [8.239, 7.547, 12.96], [0.519, 1.728, 9.407], [1.522, 9.068, 14.056], [5.944, 7.46, 8.135], [6.15, 8.318, 6.755], [4.51, 10.498, 11.502], [9.351, 6.783, 12.069], [10.213, 8.017, 9.585], [2.896, 0.505, 9.539], [8.635, 5.38, 7.871], [1.447, 2.0, 6.002], [6.862, 9.873, 10.336], [5.902, 2.204, 11.041], [7.675, 9.066, 13.154], [6.082, 2.678, 12.568], [9.908, 2.43, 10.364], [1.71, 0.561, 5.281], [4.228, 3.135, 9.416], [6.159, 8.888, 12.566], [3.375, 7.465, 6.239], [9.518, 6.581, 5.661], [4.91, 3.109, 15.301], [7.717, 8.217, 6.335], [4.223, 5.777, 9.604], [3.365, 7.484, 7.865], [2.111, 4.739, 6.385], [1.845, 3.329, 11.644], [8.258, 4.146, 8.846], [6.875, 0.624, 7.396], [3.033, 4.495, 7.68], [9.944, 7.774, 7.949], [5.082, 2.325, 13.816], [8.684, 1.376, 10.458], [5.924, 9.937, 6.848], [8.842, 2.826, 8.094], [9.591, 9.458, 9.986], [4.935, 7.755, 5.784], [0.576, 4.932, 6.883], [10.242, 9.147, 5.755], [1.164, 7.967, 10.317], [8.316, 10.405, 9.857], [5.744, 2.677, 9.49], [5.98, 1.523, 8.388], [9.267, 6.955, 10.462], [5.563, 9.332, 11.125], [9.196, 3.911, 10.158], [8.719, 10.124, 12.501], [1.67, 0.915, 8.611], [10.326, 1.927, 6.125], [8.086, 10.448, 8.241], [7.602, 2.261, 13.03], [8.555, 2.828, 17.845], [7.6, 9.755, 14.658], [2.885, 0.937, 20.01], [1.375, 4.572, 25.714], [1.29, 10.111, 20.512], [8.38, 6.017, 24.184], [10.227, 1.053, 19.961], [5.124, 8.588, 18.744], [6.676, 7.44, 21.629], [6.834, 5.278, 17.626], [1.235, 3.505, 21.231], [6.623, 2.181, 23.708], [9.992, 2.373, 21.623], [1.368, 2.128, 25.652], [6.197, 3.275, 19.758], [3.124, 3.424, 25.291], [8.234, 0.206, 18.036], [6.625, 3.431, 25.295], [3.414, 3.534, 19.704], [4.878, 9.822, 25.711], [3.12, 2.342, 21.566], [10.122, 7.424, 23.693], [3.115, 7.516, 21.615], [8.429, 0.953, 22.049], [6.849, 7.933, 16.512], [1.574, 4.83, 19.694], [4.717, 10.228, 20.043], [6.628, 10.151, 23.898], [8.381, 9.829, 25.709], [4.98, 4.803, 20.412], [3.128, 4.895, 23.899], [1.252, 3.352, 18.344], [6.681, 2.267, 21.517], [10.124, 10.15, 23.887], [4.985, 8.706, 21.458], [3.123, 2.174, 23.703], [8.368, 3.389, 21.405], [4.878, 0.765, 24.189], [10.128, 8.678, 25.277], [1.376, 0.762, 24.176], [10.117, 2.178, 23.697], [4.522, 4.638, 14.813], [1.557, 0.705, 17.52], [8.401, 6.293, 22.114], [8.376, 2.136, 25.66], [4.878, 6.013, 24.187], [6.611, 0.627, 20.149], [3.129, 8.676, 25.281], [6.638, 7.429, 23.702], [3.131, 7.422, 23.698], [3.13, 10.147, 23.89], [4.872, 4.574, 25.719], [9.943, 0.455, 15.79], [1.378, 1.022, 22.069], [1.377, 7.381, 25.646], [4.712, 0.967, 21.889], [10.106, 7.369, 21.547], [2.968, 2.085, 18.049], [8.388, 7.385, 25.659], [6.627, 4.901, 23.905], [3.285, 6.097, 20.065], [8.376, 0.769, 24.182], [1.377, 6.008, 24.18], [8.139, 4.29, 16.543], [4.871, 2.131, 25.664], [4.865, 3.507, 21.926], [4.883, 7.382, 25.657], [8.377, 4.579, 25.716], [10.127, 4.895, 23.895], [4.852, 6.192, 22.097], [6.633, 8.679, 25.287], [10.123, 3.425, 25.287], [1.379, 9.822, 25.702], [10.158, 1.58, 17.759], [2.858, 8.753, 16.846], [3.156, 7.136, 12.767], [1.721, 8.334, 12.362], [2.104, 4.228, 10.29], [8.261, 7.596, 18.632], [10.304, 5.985, 19.957], [0.31, 2.746, 11.711], [1.579, 6.651, 18.274], [9.595, 5.569, 17.176], [4.725, 8.236, 10.243], [10.27, 8.411, 16.899], [3.7, 2.6, 16.263], [9.023, 3.176, 14.867], [1.204, 9.68, 15.975], [2.857, 8.847, 19.865], [3.076, 5.57, 13.957], [0.266, 7.215, 12.69], [8.52, 10.155, 20.078], [6.321, 2.961, 16.157], [2.039, 6.04, 15.221], [4.47, 6.408, 17.534], [8.879, 1.003, 14.083], [3.252, 7.652, 18.195], [10.371, 8.752, 19.845], [6.313, 7.025, 17.978], [1.423, 6.262, 22.01], [1.377, 8.768, 21.947], [6.655, 1.878, 18.164], [8.26, 8.649, 21.396], [8.1, 4.259, 13.516], [9.27, 5.21, 12.452], [7.598, 5.346, 14.853], [9.991, 7.004, 18.234], [6.287, 6.343, 19.981], [8.392, 9.309, 16.505]]}, "structure_after_r2SCAN": {"cell_angstrom": [10.5, 10.5, 31.0], "elements": "Si O Si O O O O O O Si O O O O Si Si O Si O Si O O O O Si O Si Si O O Si O O Si Si Si O O O Si O Si O O O Si Si Si Si O O O O O O O O O O O Si Si O O Si O O Si O O O O O O O Hf Hf O O Hf O O O Hf O O Hf O Hf O O Hf O Hf O O Hf Hf O O Hf O O Hf O O O O Hf Hf Hf O O O O O Hf O Hf O O O O O O O O Hf Hf O O O Hf Hf Hf O O O O O O Hf Hf O In O O Nb O O O O O O O O O O In O Nb O In O O O In Nb O Nb O O In O Nb O O Nb O In", "tags": "000101000011010100011110011110011111011001010010000110010001110111100011112121111121212121212111112212112121222211122122222112111221221212221222111111111111111111111111111111111111", "positions_angstrom": [[9.522, 5.212, 6.503], [1.116, 10.161, 7.714], [8.882, 2.516, 6.496], [2.803, 1.984, 11.684], [2.77, 6.05, 5.671], [4.627, 0.442, 18.175], [8.828, 3.955, 5.72], [6.67, 3.954, 9.069], [2.35, 8.626, 5.789], [1.227, 9.735, 6.124], [2.086, 4.121, 12.969], [6.332, 4.107, 12.564], [7.623, 1.512, 6.229], [1.952, 9.956, 11.68], [9.323, 7.994, 6.443], [3.331, 4.458, 9.256], [2.025, 3.406, 5.408], [4.542, 7.228, 8.954], [2.175, 1.933, 7.459], [3.038, 0.484, 11.129], [8.186, 7.391, 13.002], [0.509, 1.705, 9.402], [1.611, 8.876, 13.962], [5.944, 7.46, 8.135], [6.15, 8.318, 6.755], [4.514, 10.477, 11.515], [9.306, 6.674, 12.077], [10.162, 7.956, 9.59], [2.911, 0.494, 9.516], [8.635, 5.38, 7.871], [1.447, 2.0, 6.002], [6.843, 9.845, 10.312], [5.874, 2.113, 10.976], [7.588, 8.899, 13.119], [5.995, 2.502, 12.526], [9.886, 2.392, 10.349], [1.71, 0.561, 5.281], [4.223, 3.149, 9.416], [6.109, 8.726, 12.469], [3.375, 7.465, 6.239], [9.518, 6.581, 5.661], [4.802, 2.771, 15.228], [7.717, 8.217, 6.335], [4.212, 5.781, 9.612], [3.365, 7.484, 7.865], [2.111, 4.739, 6.385], [1.809, 3.255, 11.633], [8.258, 4.146, 8.846], [6.875, 0.624, 7.396], [3.033, 4.495, 7.68], [9.944, 7.774, 7.949], [4.943, 2.089, 13.702], [8.677, 1.328, 10.477], [5.924, 9.937, 6.848], [8.842, 2.826, 8.094], [9.582, 9.412, 9.992], [4.935, 7.755, 5.784], [0.576, 4.932, 6.883], [10.242, 9.147, 5.755], [1.123, 7.821, 10.288], [8.309, 10.366, 9.853], [5.731, 2.678, 9.469], [5.98, 1.523, 8.388], [9.189, 6.919, 10.474], [5.537, 9.308, 11.083], [9.184, 3.878, 10.157], [8.663, 9.944, 12.506], [1.67, 0.915, 8.611], [10.326, 1.927, 6.125], [8.086, 10.448, 8.241], [7.484, 2.044, 13.017], [8.432, 2.275, 17.702], [7.407, 9.566, 14.615], [2.756, 0.27, 19.845], [1.239, 3.736, 25.526], [1.179, 9.392, 20.347], [8.244, 5.182, 23.996], [10.118, 0.338, 19.79], [5.036, 7.982, 18.585], [6.544, 6.718, 21.455], [6.689, 4.727, 17.495], [1.12, 2.743, 21.127], [6.487, 1.346, 23.52], [9.876, 1.602, 21.464], [1.232, 1.293, 25.464], [6.105, 2.592, 19.599], [2.988, 2.589, 25.103], [8.08, -0.352, 17.909], [6.489, 2.596, 25.107], [3.283, 2.89, 19.578], [4.742, 8.987, 25.523], [3.0, 1.625, 21.415], [9.986, 6.588, 23.505], [3.018, 6.804, 21.432], [8.31, 0.171, 21.86], [6.79, 7.414, 16.34], [1.405, 4.231, 19.708], [4.589, 9.567, 19.872], [6.492, 9.316, 23.71], [8.245, 8.994, 25.521], [4.876, 4.101, 20.23], [2.992, 4.06, 23.711], [1.073, 2.756, 18.301], [6.566, 1.528, 21.353], [9.988, 9.315, 23.699], [4.843, 7.964, 21.291], [2.987, 1.339, 23.515], [8.255, 2.626, 21.27], [4.742, -0.07, 24.001], [9.992, 7.842, 25.089], [1.24, -0.073, 23.988], [9.98, 1.342, 23.509], [4.447, 4.333, 14.841], [1.489, 0.189, 17.385], [8.259, 5.531, 21.924], [8.24, 1.3, 25.472], [4.742, 5.178, 23.999], [6.472, -0.085, 20.007], [2.993, 7.841, 25.093], [6.502, 6.594, 23.514], [2.995, 6.587, 23.51], [2.994, 9.312, 23.702], [4.736, 3.739, 25.531], [9.837, 0.029, 15.735], [1.242, 0.236, 21.903], [1.241, 6.546, 25.458], [4.565, 0.199, 21.729], [9.933, 6.632, 21.363], [2.888, 1.539, 17.929], [8.251, 6.55, 25.471], [6.491, 4.066, 23.717], [3.183, 5.439, 19.864], [8.24, -0.066, 23.994], [1.241, 5.173, 23.992], [8.038, 3.776, 16.452], [4.735, 1.296, 25.476], [4.751, 2.752, 21.746], [4.747, 6.546, 25.469], [8.241, 3.744, 25.528], [9.99, 4.06, 23.707], [4.74, 5.416, 21.915], [6.497, 7.844, 25.099], [9.987, 2.59, 25.099], [1.243, 8.987, 25.514], [10.106, 1.114, 17.697], [2.727, 8.248, 16.77], [3.149, 6.895, 12.719], [1.751, 8.137, 12.273], [2.102, 4.202, 10.315], [8.135, 7.045, 18.49], [10.127, 5.333, 19.768], [0.268, 2.703, 11.701], [1.424, 6.098, 18.161], [9.512, 5.039, 17.017], [4.651, 8.262, 10.207], [10.145, 7.902, 16.727], [3.614, 2.199, 16.189], [9.012, 2.856, 14.75], [1.1, 9.23, 15.871], [2.761, 8.183, 19.715], [3.076, 5.382, 13.967], [0.234, 7.105, 12.667], [8.378, 9.428, 19.878], [6.224, 2.485, 16.027], [2.022, 5.882, 15.211], [4.37, 5.875, 17.309], [8.79, 0.788, 14.087], [3.112, 7.032, 18.011], [10.24, 8.069, 19.674], [6.221, 6.499, 17.798], [1.31, 5.432, 21.747], [1.253, 7.98, 21.75], [6.548, 1.265, 17.969], [8.141, 7.907, 21.22], [8.067, 4.028, 13.436], [9.207, 5.097, 12.436], [7.539, 4.992, 14.838], [9.899, 6.484, 18.053], [6.125, 5.701, 19.788], [8.285, 8.847, 16.324]]}, "run_times": ["melt and quench of 2 cells with the learned potential PET-MAD, 64 runs (180 atoms): 2,372 to 5,645 s each on 4 vCPUs (AMD EPYC, Intel Xeon).", "r²SCAN relaxation, 128 runs (180 atoms): 135 to 1,018 s each on 16 vCPUs (AMD EPYC, Intel Xeon).", "HSE06 single point, 4 runs (180 atoms): 771 to 895 s each on 16 vCPUs (AMD EPYC)."]}